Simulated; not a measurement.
{"formula": "TiTaB4", "space_group": "Immm", "property": "plasma frequency and Fermi velocity", "method": {"name": "r²SCAN", "program": "The DFT code and BoltzTraP2 26.3.1", "known_error": "In our tests on 28 metals, its plasma frequencies missed the measured ones by 13% in the median and were mostly too high, most of all in the magnets Fe and FeSn, at 1.7 and 2.6 times the measured."}, "notes": ["BoltzTraP2 interpolated the bands from 645 irreducible k-points. The sums over the Fermi surface are at 300 K, without spin–orbit coupling. The plasma frequency is Drude's, unscreened. All electrons are taken to have one mean free path λ, which isn't calculated. Correlations that make electrons heavier are left out."], "structure": {"cell": {"a": 3.061, "b": 5.303, "c": 6.515}, "sites": [["Ti", "2a", 0, 0, 0], ["Ta", "2c", 0.5, 0.5, 0], ["B", "8l", 0, 0.3335, 0.2523]], "relaxed_in": "r²SCAN", "starting_structure": "a calculated one from the Alexandria database"}, "values": {"plasma_frequency_eV": 6.91, "rms_fermi_velocity_1e5_m_per_s": 8.29, "resistivity_times_mean_free_path_1e-16_ohm_m2": 8.87, "lowest_plasma_frequency_eV": 6.64, "highest_plasma_frequency_eV": 7.05, "resistivity_times_mean_free_path_along_best_axis_1e-16_ohm_m2": 8.58, "resistivity_times_mean_free_path_along_worst_axis_1e-16_ohm_m2": 9.35}, "ground_state": {"method": "r²SCAN", "program": "dft", "energy_above_hull_meV_per_atom": 4, "magnetic_order": "none"}, "notes_on_the_results": {"notes": ["The plasma frequency is 7.05 eV along b, 7.04 along c and 6.64 along a, with a root mean square of 6.91. On their own k-mesh, these sums have 0.23 states per eV and atom at the Fermi level.", "The resistivity times λ is 8.58 × 10⁻¹⁶ Ω m² along c, 8.72 along b and 9.35 along a, with a harmonic mean of 8.87."]}, "run_times": {"this_property": ["r²SCAN single point with band energies, 2 runs (6 atoms, 864 k-points): 9 s (bands at 244 k-points) and 10 s (bands at 320 k-points) on 4 vCPUs (AMD EPYC).", "r²SCAN single point with band energies (6 atoms, 864 k-points, bands at 645 k-points): 5 s on 16 vCPUs (AMD EPYC).", "BoltzTraP2, band interpolation and Boltzmann transport, 2 runs (6 atoms, 4 bands): 8 s (244 irreducible k-points) and 9 s (645 irreducible k-points) on 4 vCPUs (AMD EPYC).", "Together these used 3.7 vCPU-minutes."]}}